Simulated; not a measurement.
{"material": "amorphous Y₃₅Si₃₀B₂₇Al₈ oxide", "nominal_atomic_percent": {"Al": 3.02, "B": 10.19, "O": 62.26, "Si": 11.32, "Y": 13.21}, "how_its_cells_were_made": "The learned potential PET-MAD-S 1.6 cooled 6 melts of about 98 atoms (starting temperature 3900 to 4400 K) at 110 to 120 K/ps, with its pressure corrected to DFT's, to 45% of their starting temperature, and then to 300 K in a few ps. VASP, in r²SCAN+rVV10 without spin, then relaxed each glass's atoms and volume at 0 K. Springs kept the hot anions from pairing. So fast a quench leaves more disorder than a real glass has, and the composition may really crystallise or unmix.", "cell": "Number 4 of 6. One cell's values scatter about the glass's.", "atoms_in_the_cell": {"Al": 3, "B": 10, "O": 61, "Si": 11, "Y": 13}, "structure": {"method": "A learned potential's quench, last relaxed in r²SCAN+rVV10 by our DFT code.", "cubic_cell_side_angstrom": 10.479, "positions_angstrom": {"Al": [[8.5, 9.27, 3.74], [2.33, 10.02, 8.81], [0.34, 1.88, 10.19]], "B": [[6.35, 8.0, 5.12], [6.4, 4.11, 9.39], [3.17, 6.37, 8.44], [3.48, 8.67, 3.57], [4.17, 1.46, 3.91], [10.42, 1.48, 4.32], [5.07, 10.29, 10.1], [6.34, 0.83, 2.95], [0.32, 7.97, 9.12], [8.07, 0.06, 8.34]], "O": [[9.09, 3.05, 2.11], [9.18, 0.56, 7.71], [9.8, 0.43, 3.48], [1.74, 1.14, 9.44], [5.8, 4.39, 2.77], [9.28, 5.44, 5.03], [8.27, 9.98, 5.41], [5.01, 0.55, 3.34], [1.15, 3.45, 6.61], [6.1, 6.85, 5.84], [6.25, 5.19, 8.59], [1.31, 9.99, 1.87], [0.86, 0.67, 5.25], [4.4, 7.77, 3.95], [6.11, 2.85, 8.96], [7.11, 10.19, 2.75], [3.49, 1.22, 5.09], [5.53, 6.34, 1.12], [3.19, 5.08, 2.9], [4.13, 0.07, 9.09], [9.28, 9.04, 2.07], [5.86, 9.21, 5.62], [9.85, 0.84, 0.81], [0.55, 4.79, 2.75], [9.47, 2.26, 5.02], [2.35, 10.09, 6.96], [9.76, 7.41, 6.6], [1.1, 2.96, 0.95], [5.39, 9.04, 0.02], [1.28, 4.17, 9.13], [1.39, 6.3, 5.14], [4.01, 4.45, 5.54], [2.63, 9.3, 4.44], [6.27, 1.44, 5.65], [3.88, 7.4, 7.86], [5.57, 0.91, 0.29], [9.39, 4.94, 8.15], [6.82, 2.05, 2.71], [0.82, 2.35, 3.49], [7.17, 7.97, 4.0], [3.96, 3.7, 0.93], [7.93, 5.52, 2.37], [10.23, 5.37, 0.31], [3.51, 8.88, 2.19], [9.79, 8.05, 10.07], [7.47, 3.9, 6.28], [1.44, 7.31, 1.57], [9.35, 2.52, 9.45], [6.9, 10.43, 7.68], [8.09, 10.07, 9.66], [7.55, 7.7, 8.6], [2.48, 8.91, 10.21], [7.59, 7.77, 0.74], [3.86, 2.66, 3.37], [3.39, 6.04, 9.73], [0.8, 6.72, 8.86], [9.93, 7.95, 4.16], [2.62, 5.52, 7.48], [6.87, 4.19, 0.27], [0.7, 9.08, 8.46], [3.48, 3.1, 8.01]], "Si": [[2.4, 0.1, 5.45], [2.16, 3.97, 7.74], [6.81, 10.46, 6.03], [0.18, 3.28, 2.25], [10.23, 10.32, 2.01], [10.28, 6.72, 5.19], [6.59, 5.22, 1.56], [4.26, 3.96, 2.49], [8.2, 8.43, 9.9], [2.14, 8.73, 1.26], [0.03, 5.3, 9.22]], "Y": [[5.85, 8.37, 2.12], [7.91, 6.06, 6.95], [3.81, 6.57, 5.74], [7.99, 3.7, 4.0], [9.65, 6.84, 1.87], [1.9, 4.17, 4.55], [7.78, 1.91, 0.55], [10.25, 9.56, 6.51], [5.45, 7.14, 9.45], [5.41, 3.18, 6.71], [2.1, 5.25, 0.92], [3.84, 2.12, 9.91], [9.35, 2.88, 7.19]]}}, "density": {"method": "The volume that VASP's r²SCAN+rVV10 gave after the learned potential's quench.", "known_error": "It was 4% from the measured density (root mean square) in 45 oxide glasses and dense films.", "g_per_cm3": 3.79}, "thermal_conductivity": {"method": "Calculated by the harmonic theory of Allen and Feldman, in r²SCAN+rVV10 without spin, by our plane-wave PAW DFT code. That relaxed the cell's atoms again at its volume, to 0.003 eV/Å, and found its force constants by perturbation theory, at 500 eV and Γ. They were interpolated to 4×4×4 wavevectors, with the long-ranged forces of the Born charges. A mode's diffusivity sums its couplings to the others by the heat flux, and we gave that sum's delta function a Gaussian's standard deviation of 1.4 meV, which is four spacings of the lower half of the modes. The modes have Bose–Einstein statistics, and the structure is frozen at every temperature. Anharmonicity, the long free paths of sound waves, any electrons' heat and a film's interfaces are left out.", "known_error": "It usually reads low, and it failed its check on films. For about 55 bulk oxide glasses at room temperature, it gave a median 0.8 of the measured value, and 0.65 to 1.1 for eight in ten. About a quarter of those were measured as diffusivities, which we multiplied by our own heat capacities. For 19 oxide and nitride films the median was 0.8 too, but that range was 0.5 to 1.6, and it predicted the changes between one laboratory's films no better than assuming none. In–Zn and In–Ga–Zn oxides read 0.45 to 0.75, and no oxide of Hf or Zr could be checked. Other temperatures are nearly unchecked, and the cold values can be much lower still, as Si₃N₄'s was at 100 K.", "at_300_k_w_per_m_k": 0.809, "along_x_y_and_z_at_300_k_w_per_m_k": [0.778, 0.781, 0.868], "by_temperature_w_per_m_k": {"100 K": 0.426, "150 K": 0.582, "200 K": 0.686, "250 K": 0.758, "300 K": 0.809, "400 K": 0.876, "500 K": 0.917, "600 K": 0.944}}, "dielectric_response": {"method": "Perturbation theory in r²SCAN+rVV10 by our DFT code, on a shifted 2×2×2 mesh, with the ions' part from the harmonic modes at Γ. One soft mode can dominate that part in a cell.", "known_error": "These weren't themselves checked against measurements. In 356 oxide cells both constants were a median 2% above those of a method in VASP, whose static constant erred by about 25% against measured oxides. That one was 1.6 to 1.8 times too high for five of nine films with much La or Zr, and only 0.4 to 0.6 of the four highest measured constants, those of Nb₂O₅, SrTa₂O₆, LaLuO₃ and a bismuth borate.", "electronic_dielectric_constant": 3.07, "static_dielectric_constant": 10.7, "mean_born_charges_e": {"Al": 2.98, "B": 2.3, "O": -1.9, "Si": 3.24, "Y": 3.73}}, "run_times": ["r²SCAN+rVV10 relaxation, perturbation theory with a field and Allen–Feldman sums in our DFT code (98 atoms): 324 s on 16 vCPUs (AMD EPYC)."]}